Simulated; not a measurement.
{"formula": "BaRuO3", "space_group": "R-3m", "property": "relaxed structure and ground state", "method": {"name": "r²SCAN+rVV10", "program": "dft", "in_general": "The crystal is relaxed with density functional theory in a plane-wave PAW code, using r²SCAN+rVV10, with spin. That is r²SCAN, a meta-GGA functional, with the nonlocal rVV10 term for dispersion forces. DFT starts from a learned potential's guess (PET-MAD or PET-OMat) where that lies near the starting structure, and from the starting structure too where the guess goes far. A few collinear magnetic orders are tried wherever a moment survives, and the relaxation keeps the starting symmetry unless such an order lowers it. All this is at 0 K, for perfectly ordered crystals, without zero-point energy, spin–orbit coupling or a Hubbard U.", "caveats": ["The ground state's runs didn't search the filling of the open d or f shell, so a state of lower energy, perhaps with a gap, may have been missed."]}, "values": {"volume_Å3_per_atom": 13.62, "density_g_per_cm3": 6.98, "formation_energy_eV_per_atom": -2.104, "cohesive_energy_eV_per_atom": 5.6, "band_gap_eV": 0.0, "magnetic_order": "ferrimagnetic", "net_spin_moment_μB_per_formula_unit": 0.67, "largest_atomic_spin_moment_μB": 0.85}, "structure": {"cell": {"a": 5.741, "c": 21.471}, "sites": [["Ba", "3a", 0, 0, 0], ["Ba", "6c", 0, 0, 0.2177], ["Ru", "3b", 0, 0, 0.5], ["Ru", "6c", 0, 0, 0.3833], ["O", "9e", 0.5, 0, 0], ["O", "18h", 0.1573, 0.8427, 0.5584]], "relaxed_in": "r²SCAN+rVV10", "starting_structure": "a calculated one from the Materials Project", "before_relaxation": {"space_group": "R-3m", "cell": {"a": 5.795, "c": 21.589}, "sites": [["Ba", "3a", 0, 0, 0], ["Ba", "6c", 0, 0, 0.2179], ["Ru", "3b", 0, 0, 0.5], ["Ru", "6c", 0, 0, 0.3831], ["O", "9e", 0.5, 0, 0], ["O", "18h", 0.156, 0.844, 0.5585]]}}, "notes_on_the_results": {"notes": ["Relaxed BaRuO₃: space group R-3m, 15 atoms in the primitive cell, 13.62 Å³ per atom, 6.98 g/cm³", "Neighbours: Ba1 has 12 O (6 at 2.87 and 6 at 2.91 Å) [BaO₁₂ cuboctahedron]. Ba2 has 12 O (6 at 2.88, 3 at 2.93 and 3 at 2.99 Å) [BaO₁₂ anticuboctahedron]. Ru1 has 6 O at 2.00 Å and 2 Ru at 2.51 Å [RuO₆ octahedron, angles 85 to 95°]. Ru2 has 6 O (3 at 1.97 and 3 at 2.00 Å) and 1 Ru at 2.51 Å [RuO₆ octahedron, angles 85 to 93°]. O1 has 2 Ru at 1.97 Å (180° apart) and 4 Ba (2 at 2.87 and 2 at 2.99 Å). O2 has 2 Ru at 2.00 Å (77° apart) and 4 Ba (2 at 2.88, 1 at 2.91 and 1 at 2.93 Å). The shortest Ba–Ru distance is 3.48 Å and Ba–Ba 3.97 Å.", "Formation energy: −2.104 eV per atom, from bcc Ba (space group Im-3m), hcp Ru (space group P6_3/mmc) and O₂ molecules.", "Magnetism: undecided, since the states that were compared may fill their orbitals differently. The results here are for the one that ends lowest, which is ferrimagnetic, with a net moment of 0.67 μB per formula unit (μ₀M = 0.114 T). Spins are opposed in all of the Ru1–Ru2 pairs at 2.51 Å. The pairs that O bridges at over 140° are Ru–O–Ru at 3.95 Å (180°), all parallel. The moments within atomic spheres, whose radii are about 0.4 of each atom's shortest bond and so grow with it, are Ru1 −0.65; Ru2 0.85; O1 0.21; O2 0.02 and −0.07 μB.", "This is the lowest state found from 22 collinear starts. On one structure close to the final one, rougher runs with fewer k-points give the states these energies in meV per Ru, by the share of pairs that are opposed: this order (all of Ru1–Ru2 at 2.51 Å, none of Ru2–Ru2 at 3.92 Å and none at 3.96 Å), −26; half of Ru1–Ru2 at 2.51 Å, all of Ru2–Ru2 at 3.92 Å and all at 3.96 Å, −0.6; parallel, 0. With each relaxed and with the full k-points, this state lies 22 meV per Ru below parallel spins. The list leaves out further states, from +10.8 up.", "The starting symmetry leaves electrons in a partly filled degenerate level, so strains that split it were tried too, and led to this state. Parallel spins weren't found with it split alike, so the difference between the two isn't a coupling of spins alone, and isn't counted as one.", "That distortion strains the crystal by up to 0.5% and shifts atoms by up to 0.03 Å, which is averaged out in the structure above. Before that averaging, Ru1 has 6 O (2 at 1.97 and 4 at 2.02 Å).", "Band gap (r²SCAN+rVV10): none, so it is a metal. Its electrons could fill whole bands, but these overlap the next by at least 0.83 eV. The density of states at the Fermi level, averaged over about 0.1 eV, is 0.18 per eV per atom. Its spin polarisation is 91%, in favour of the minority spin. It is a half-metal: the majority spin has a gap of 0.28 eV, with the Fermi level 0.13 eV above the gap's lower edge. But the average reaches an edge of that gap, so the polarisation isn't a half-metal's 100% in the other spin, and the crystal may only be near one."]}, "run_times": {"this_calculation": ["r²SCAN+rVV10 single point, 7 runs (15 atoms): from 7 s (108 k-points, light settings) to 23 s (108 k-points, spin-polarised, light settings) on 4 vCPUs (AMD EPYC), summing to 86 s.", "r²SCAN+rVV10 single point, 22 runs (spin-polarised): from 7 s (15 atoms, 256 k-points, light settings) to 42 s (60 atoms, 64 k-points, light settings) on 16 vCPUs, summing to 5.0 min.", "r²SCAN+rVV10 relaxation, 6 runs (15 atoms, spin-polarised): from 13 s (196 k-points, 6 steps) to 2.0 min (96 k-points, 18 steps) on 16 vCPUs, summing to 3.8 min.", "r²SCAN+rVV10 single point (30 atoms, 50 k-points, spin-polarised, light settings): 25 s on 16 vCPUs (Intel Xeon).", "r²SCAN+rVV10 relaxation (30 atoms, 108 k-points, spin-polarised, 9 steps): 5.9 min on 16 vCPUs (AMD EPYC).", "r²SCAN+rVV10 single point with band energies, 2 runs (15 atoms, 486 k-points, spin-polarised): 31 s (bands at 300 k-points) and 44 s (bands at 42 k-points) on 16 vCPUs.", "Together these used 4.5 vCPU-hours."]}}